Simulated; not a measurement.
{"formula": "SbO2H5Cl6", "space_group": "C2/c", "property": "refractive index and optical absorption", "method": {"name": "r²SCAN+rVV10 by independent particles, moved to HSE06's gap, without excitons, local fields, phonons or spin–orbit coupling", "program": "dft", "known_error": "In our tests on three crystals of molecules or rare-gas atoms the refractive index was 6 to 9% too high, partly because their relaxed cells are denser than the measured ones."}, "notes": ["If p, d or f levels of Sb form a band edge, spin–orbit coupling mixes them, which can brighten a weak or forbidden transition, though not one that parity forbids.", "The onsets rest on HSE06's gap, which is too narrow in such crystals, and leave out excitons, which lower a real edge and so take back much of that error, or reverse it. In our two tests, that gap lay 0.3 and 0.4 eV above the measured edge of absorption.", "The remaining notes are on the crystal's structure and ground state.", "In a crystal of molecules, the gap in r²SCAN+rVV10 was typically 35 to 45% narrower than by G₀W₀ in our tests."], "values": {"refractive_index_at_long_wavelengths": 1.78, "electronic_permittivity": 3.18, "refractive_index_at_589_nm": 1.83, "refractive_index_at_589_nm_by_polarisation": {"at 24° from a": 1.81, "along b": 1.83, "at 49° from c": 1.84}, "birefringence_at_long_wavelengths": 0.023, "birefringence_at_589_nm": 0.026, "abbe_number": 22, "onset_of_direct_absorption_at_1_per_μm_eV": 3.49, "onset_above_band_gap_eV": 0.31, "onset_of_direct_absorption_at_10_per_μm_eV": 3.74, "direct_absorption_at_589_nm_per_μm": 0, "efficiency_of_an_ideal_solar_cell_0.5_μm_thick_by_direct_absorption_percent": 1.3}, "structure": {"cell": {"a": 11.911, "b": 6.892, "c": 12.877, "beta": 114.69}, "sites": [["Sb", "4a", 0, 0, 0], ["O", "8f", 0.0922, 0.4878, 0.3381], ["H", "4e", 0, 0.4864, 0.25], ["H", "8f", 0.0827, 0.4178, 0.3999], ["H", "8f", 0.1157, 0.6209, 0.3651], ["Cl", "8f", 0.1148, 0.2913, 0.5767], ["Cl", "8f", 0.1309, 0.0663, 0.9037], ["Cl", "8f", 0.1356, 0.1792, 0.1605]], "relaxed_in": "r²SCAN+rVV10", "starting_structure": "a measured one from the Crystallography Open Database"}, "ground_state": {"method": "r²SCAN+rVV10", "program": "dft", "energy_above_hull_meV_per_atom": 0, "magnetic_order": "none"}, "notes_on_the_results": {"notes": ["Every transition is moved up by 0.90 eV, which makes the least direct gap 3.18 eV, as in HSE06. That is also its band gap.", "The transition across r²SCAN+rVV10's least direct gap, at Γ, is forbidden or nearly so: its Kane energy 2|p|²/m is under 0.01 eV. The first transition at that point whose mean Kane energy is 1 eV or more lies 0.42 eV higher.", "Direct absorption that is under 1 per μm, but can still matter in a thick piece, begins at the least direct gap of 3.18 eV.", "The polarisations' onsets lie close together: their spread, from where one reaches 1 per μm to where all do, is 0.05 eV.", "Up to 10 eV, the mean ε₂, smoothed by 0.1 eV, has peaks of 1.4 at 4.2 eV, 0.17 at 6.5 eV, 6.6 at 7.5 eV and 5.3 at 9.1 eV.", "Sunlight (AM1.5G) offers 1.1 mA/cm² above the band gap of 3.18 eV, of which a film 500 nm thick on a mirror, with no reflection at its front, absorbs 0.5. With only the radiative loss of a perfect absorber with that gap, a film's efficiency would be 1.3%."]}, "run_times": {"this_property": ["HSE06 single point with band energies (28 atoms, 24 k-points, bands at 2 k-points): 25 s on 32 vCPUs (AMD EPYC).", "r²SCAN+rVV10 single point with independent-particle optics (28 atoms, 48 k-points, 171 bands, k·p interpolation between the k-points): 29 s on 16 vCPUs (AMD EPYC).", "r²SCAN+rVV10 single point with independent-particle optics (28 atoms, 48 k-points, 1 k-point for the optics, 43 empty bands): 20 s on 16 vCPUs (AMD EPYC).", "Together these used 26 vCPU-minutes."]}}